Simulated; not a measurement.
{"formula": "C16H17NO4", "space_group": "P2_1", "property": "electric field gradients and quadrupole couplings", "method": {"name": "r²SCAN+rVV10", "program": "dft", "known_error": "In our tests on 74 crystals, 83 quadrupole couplings of various elements lay typically 10% from the measured ones, and within 25% four times in five, though small ones can be far off."}, "notes": ["The gradients are for atoms at rest. Vzz is the tensor's principal value of largest size. A coupling is the size of eQVzz/h, for the isotope's tabulated quadrupole moment Q (Stone, IAEA, INDC(NDS)-0833, 2021). A site's number counts its element's sites in the structure's order.", "Our tests had no ²H, and no ¹⁴N in a molecule. Where water or a CH₃, NH₃ or NH₄ group turns, a measured coupling is an average, and can be far smaller.", "The remaining notes are on the crystal's structure and ground state.", "In a crystal of molecules, the gap in r²SCAN+rVV10 was typically 35 to 45% narrower than by G₀W₀ in our tests."], "caution": "Some of these results are doubtful; see the notes after them.", "structure": {"cell": {"a": 5.371, "b": 7.103, "c": 17.586, "beta": 92.09}, "sites": [["C", "2a", 0.0349, 0, 0.4619], ["C", "2a", 0.0568, 0.5936, 0.0088], ["C", "2a", 0.0829, 0.4875, 0.6933], ["C", "2a", 0.1409, 0.0688, 0.3325], ["C", "2a", 0.1562, 0.4754, 0.7751], ["C", "2a", 0.1982, 0.0749, 0.4102], ["C", "2a", 0.1865, 0.6448, 0.085], ["C", "2a", 0.1797, 0.5656, 0.2585], ["C", "2a", 0.1886, 0.4195, 0.5642], ["C", "2a", 0.2406, 0.5751, 0.3358], ["C", "2a", 0.2657, 0.4618, 0.1251], ["C", "2a", 0.2474, 0.4136, 0.6415], ["C", "2a", 0.3404, 0.4814, 0.2081], ["C", "2a", 0.3737, 0.9157, 0.6856], ["C", "2a", 0.4348, 0.9078, 0.7631], ["C", "2a", 0.4638, 0.4992, 0.364], ["H", "2a", 0.002, 0.6213, 0.2376], ["H", "2a", 0.0807, 0.0041, 0.5224], ["H", "2a", 0.0565, 0.7237, 0.1189], ["H", "2a", 0.0766, 0.5533, 0.8767], ["H", "2a", 0.1065, 0.3658, 0.1199], ["H", "2a", 0.1137, 0.6428, 0.3738], ["H", "2a", 0.2684, 0.1258, 0.2921], ["H", "2a", 0.1985, 0.8573, 0.6642], ["H", "2a", 0.3727, 0.1374, 0.4299], ["H", "2a", 0.3164, 0.361, 0.5242], ["H", "2a", 0.343, 0.889, 0.0432], ["H", "2a", 0.3072, 0.8429, 0.8018], ["H", "2a", 0.4161, 0.3964, 0.094], ["H", "2a", 0.4194, 0.3515, 0.6632], ["H", "2a", 0.4914, 0.8146, 0.123], ["H", "2a", 0.4882, 1.0073, 0.5756], ["H", "2a", 0.4628, 0.2013, 0.9583], ["O", "2a", 0.0003, 0.5542, 0.8214], ["O", "2a", 0.1969, 0.5744, 0.9534], ["O", "2a", 0.1739, 0.0659, 0.9913], ["O", "2a", 0.3496, 0.3957, 0.7964], ["N", "2a", 0.4043, 0.7694, 0.0724]], "relaxed_in": "r²SCAN+rVV10", "starting_structure": "a measured one from the Crystallography Open Database"}, "values": {"sites": {"C1": {"Vzz_1e21_V_per_m2": 3.28, "asymmetry": 0.15}, "C2": {"Vzz_1e21_V_per_m2": 3.81, "asymmetry": 0.24}, "C3": {"Vzz_1e21_V_per_m2": 2.21, "asymmetry": 0.67}, "C4": {"Vzz_1e21_V_per_m2": 3.54, "asymmetry": 0.1}, "C5": {"Vzz_1e21_V_per_m2": 3.71, "asymmetry": 0.77}, "C6": {"Vzz_1e21_V_per_m2": 2.93, "asymmetry": 0.11}, "C7": {"Vzz_1e21_V_per_m2": 3.35, "asymmetry": 0.14}, "C8": {"Vzz_1e21_V_per_m2": 2.76, "asymmetry": 0.14}, "C9": {"Vzz_1e21_V_per_m2": 2.85, "asymmetry": 0.19}, "C10": {"Vzz_1e21_V_per_m2": 3.0, "asymmetry": 0.12}, "C11": {"Vzz_1e21_V_per_m2": 1.1, "asymmetry": 0.87}, "C12": {"Vzz_1e21_V_per_m2": 3.65, "asymmetry": 0.12}, "C13": {"Vzz_1e21_V_per_m2": 2.75, "asymmetry": 0.46}, "C14": {"Vzz_1e21_V_per_m2": 3.05, "asymmetry": 0.07}, "C15": {"Vzz_1e21_V_per_m2": 2.71, "asymmetry": 0.2}, "C16": {"Vzz_1e21_V_per_m2": 2.63, "asymmetry": 0.32}, "H1": {"Vzz_1e21_V_per_m2": 2.85, "asymmetry": 0.06, "isotope": "2H", "quadrupole_coupling_size_MHz": 0.197, "highest_NQR_line_MHz": 0.151}, "H2": {"Vzz_1e21_V_per_m2": 2.88, "asymmetry": 0.06, "isotope": "2H", "quadrupole_coupling_size_MHz": 0.199, "highest_NQR_line_MHz": 0.152}, "H3": {"Vzz_1e21_V_per_m2": 2.69, "asymmetry": 0.05, "isotope": "2H", "quadrupole_coupling_size_MHz": 0.186, "highest_NQR_line_MHz": 0.142}, "H4": {"Vzz_1e21_V_per_m2": 1.6, "asymmetry": 0.17, "isotope": "2H", "quadrupole_coupling_size_MHz": 0.111, "highest_NQR_line_MHz": 0.088}, "H5": {"Vzz_1e21_V_per_m2": 2.7, "asymmetry": 0.03, "isotope": "2H", "quadrupole_coupling_size_MHz": 0.186, "highest_NQR_line_MHz": 0.141}, "H6": {"Vzz_1e21_V_per_m2": 2.87, "asymmetry": 0.05, "isotope": "2H", "quadrupole_coupling_size_MHz": 0.198, "highest_NQR_line_MHz": 0.151}, "H7": {"Vzz_1e21_V_per_m2": 2.82, "asymmetry": 0.04, "isotope": "2H", "quadrupole_coupling_size_MHz": 0.195, "highest_NQR_line_MHz": 0.148}, "H8": {"Vzz_1e21_V_per_m2": 2.87, "asymmetry": 0.06, "isotope": "2H", "quadrupole_coupling_size_MHz": 0.198, "highest_NQR_line_MHz": 0.152}, "H9": {"Vzz_1e21_V_per_m2": 2.9, "asymmetry": 0.06, "isotope": "2H", "quadrupole_coupling_size_MHz": 0.2, "highest_NQR_line_MHz": 0.153}, "H10": {"Vzz_1e21_V_per_m2": 2.92, "asymmetry": 0.05, "isotope": "2H", "quadrupole_coupling_size_MHz": 0.202, "highest_NQR_line_MHz": 0.154}, "H11": {"Vzz_1e21_V_per_m2": 2.45, "asymmetry": 0.04, "isotope": "2H", "quadrupole_coupling_size_MHz": 0.17, "highest_NQR_line_MHz": 0.129}, "H12": {"Vzz_1e21_V_per_m2": 2.85, "asymmetry": 0.06, "isotope": "2H", "quadrupole_coupling_size_MHz": 0.197, "highest_NQR_line_MHz": 0.151}, "H13": {"Vzz_1e21_V_per_m2": 2.68, "asymmetry": 0.05, "isotope": "2H", "quadrupole_coupling_size_MHz": 0.185, "highest_NQR_line_MHz": 0.141}, "H14": {"Vzz_1e21_V_per_m2": 2.84, "asymmetry": 0.04, "isotope": "2H", "quadrupole_coupling_size_MHz": 0.196, "highest_NQR_line_MHz": 0.149}, "H15": {"Vzz_1e21_V_per_m2": 2.44, "asymmetry": 0.02, "isotope": "2H", "quadrupole_coupling_size_MHz": 0.169, "highest_NQR_line_MHz": 0.127}, "H16": {"Vzz_1e21_V_per_m2": 2.92, "asymmetry": 0.06, "isotope": "2H", "quadrupole_coupling_size_MHz": 0.202, "highest_NQR_line_MHz": 0.154}, "H17": {"Vzz_1e21_V_per_m2": 2.8, "asymmetry": 0.06, "isotope": "2H", "quadrupole_coupling_size_MHz": 0.194, "highest_NQR_line_MHz": 0.148}, "O1": {"Vzz_1e21_V_per_m2": 11.9, "asymmetry": 0.14, "isotope": "17O", "quadrupole_coupling_size_MHz": 7.38, "highest_NQR_line_MHz": 2.21}, "O2": {"Vzz_1e21_V_per_m2": -11.5, "asymmetry": 0.65, "isotope": "17O", "quadrupole_coupling_size_MHz": 7.11, "highest_NQR_line_MHz": 1.99}, "O3": {"Vzz_1e21_V_per_m2": -13.1, "asymmetry": 0.53, "isotope": "17O", "quadrupole_coupling_size_MHz": 8.14, "highest_NQR_line_MHz": 2.33}, "O4": {"Vzz_1e21_V_per_m2": -14.5, "asymmetry": 0.24, "isotope": "17O", "quadrupole_coupling_size_MHz": 8.96, "highest_NQR_line_MHz": 2.66}, "N": {"Vzz_1e21_V_per_m2": 2.59, "asymmetry": 0.33, "Vzz_axis": "towards a neighbouring C", "isotope": "14N", "quadrupole_coupling_size_MHz": 1.28, "highest_NQR_line_MHz": 1.07}}}, "ground_state": {"method": "r²SCAN+rVV10", "program": "dft", "energy_above_hull_meV_per_atom": 140, "magnetic_order": "none"}, "notes_on_the_results": {"notes": ["By Löwdin's projections, N's p orbital along the axis of Vzz holds 1.26 electrons, and the two across it 1.42 each on average. These counts move charge from anions to cations, so they compare only between sites with like neighbours, and to about 0.03 electron. In our tests an imbalance of under 0.2 electron followed the gradient poorly.", "Where the asymmetry is near 1, Vzz's sign and axis say little.", "The remaining notes are on the crystal's structure and ground state.", "Its volume ends 7% smaller than in the measured structure from which it began. The calculation leaves out thermal and zero-point expansion."]}, "run_times": {"this_property": ["r²SCAN+rVV10 single point with electric field gradients (76 atoms, 70 k-points): 55 s on 16 vCPUs (Intel Xeon).", "r²SCAN+rVV10 single point (76 atoms, 70 k-points): 86 s on 16 vCPUs (Intel Xeon).", "Together these used 38 vCPU-minutes."]}}